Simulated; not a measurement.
{"formula": "NiTeO3", "space_group": "Pnma", "property": "dielectric response", "method": {"name": "r²SCAN+U (U = 2.4 eV on Ni) finite displacements for the vibrations and the Born charges, by forces and Berry phases, and HSE06 perturbation theory for the electronic permittivity, at 0 K, in its magnetic order", "program": "dft", "known_error": "In our tests of this method on magnetic insulators in which HSE06 gave a value, most of them with a U, the electronic permittivity was typically 5% from the measured one (12 crystals, whose mean errors reached 10%), and the static one typically 7% (15, many measured at room temperature, whose mean errors reached 21%)."}, "notes": ["Perturbation theory here doesn't take r²SCAN with spin, so the electronic permittivity is HSE06's, on the same structure.", "The indices and the reflectance, at normal incidence, hold well below the gap and above the vibrations, and the polarisability is by Clausius and Mossotti's relation. A single permittivity is a mean over directions, and the single index and the reflectance follow from the mean electronic permittivity. The principal indices are listed lowest first, and the birefringence is their spread.", "Tensors have x along a and y in the plane of a and b, and a Born tensor is that of the atom at its site's listed position, with a row for each direction of the field. An element's sites are numbered in the structure's order.", "The listed frequencies are harmonic, at Γ and transverse, with each degenerate set given once. Stability away from Γ wasn't calculated.", "The values leave out spin–orbit coupling.", "The remaining notes are on the crystal's structure and ground state.", "In our tests on oxides of divalent Mn or Ni, the gap in r²SCAN with a U was mostly too narrow, by up to 1.8 eV.", "r²SCAN+U can choose the wrong magnetic order, or give one to a crystal that really has none."], "caution": "The crystal's structure or ground state is in some doubt; see the notes after the results.", "structure": {"cell": {"a": 5.977, "b": 7.512, "c": 5.231}, "sites": [["Ni", "4a", 0, 0, 0], ["Te", "4c", 0.0146, 0.25, 0.4847], ["O", "4c", 0.4468, 0.25, 0.6587], ["O", "8d", 0.1805, 0.5634, 0.6413]], "relaxed_in": "r²SCAN+U (U = 2.4 eV on Ni)", "starting_structure": "a calculated one from the Materials Project"}, "values": {"static_permittivity": 15.6, "electronic_permittivity": 5.04, "ionic_permittivity": 10.5, "refractive_index": 2.24, "principal_refractive_indices": [2.162, 2.25, 2.318], "birefringence": 0.156, "reflectance_below_the_gap": 0.147, "electronic_polarisability_Å3_per_formula_unit": 8.04, "static_permittivity_tensor": [[11.0, 0, 0], [0, 22.5, 0], [0, 0, 13.2]], "electronic_permittivity_tensor": [[4.67, 0, 0], [0, 5.37, 0], [0, 0, 5.06]], "born_charges_e": [{"site": "Ni", "mean": 2.25, "tensor": [[2.37, -0.08, 0.24], [0.11, 2.06, 0.17], [-0.18, -0.38, 2.33]]}, {"site": "Te", "mean": 4.48, "tensor": [[3.81, 0, 0.21], [0, 5.4, 0], [0.59, 0, 4.22]]}, {"site": "O1", "mean": -2.12, "tensor": [[-1.56, 0, -0.32], [0, -1.82, 0], [-0.61, 0, -2.98]]}, {"site": "O2", "mean": -2.3, "tensor": [[-2.31, 0.18, -0.15], [0.71, -2.82, 0.02], [-0.46, 0.22, -1.78]]}], "infrared_active_frequencies_cm-1": [111, 115, 132, 170, 178, 201, 212, 216, 227, 244, 245, 247, 286, 287, 314, 336, 359, 394, 395, 452, 563, 599, 626, 657, 696], "permittivity_that_each_adds": [0.4, 0.01, 1.91, 0.97, 0.0, 0.08, 0.0, 0.43, 0.39, 1.72, 0.05, 0.01, 0.58, 0.53, 0.49, 0.08, 0.43, 0.51, 0.14, 0.57, 0.47, 0.53, 0.0, 0.21, 0.02], "other_optical_frequencies_cm-1": [100, 118, 136, 141, 151, 164, 170, 174, 182, 202, 233, 254, 266, 272, 290, 299, 309, 317, 367, 390, 395, 425, 443, 445, 451, 553, 592, 593, 597, 635, 653, 663], "highest_polar_longitudinal_frequency_cm-1": 728}, "ground_state": {"method": "r²SCAN+U", "program": "dft", "energy_above_hull_meV_per_atom": 44, "magnetic_order": "antiferromagnetic"}, "notes_on_the_results": {"notes": ["Of the 10.5 that the ions add to the mean permittivity, 1.91 comes from the vibration at 132 cm⁻¹ (kinetic energy 61% Ni, 25% O and 14% Te), 1.72 from that at 244 cm⁻¹ (73% O and 27% Ni) and 0.97 from that at 170 cm⁻¹ (83% Ni). The lowest vibration that adds 0.1 or more is at 111 cm⁻¹ (53% Te, 37% Ni and 10% O), and adds 0.40. The polar vibrations' mean frequency, weighted by what each adds and taken over inverse squares, is 202 cm⁻¹.", "The lowest optical vibration's kinetic energy is 88% Te, and the highest one's 93% O.", "The structure's symmetry forbids piezoelectricity.", "For comparison, the crystal was relaxed again and calculated wholly in PBEsol, with a U of 6.2 eV on Ni. Its volume there is 2.4% smaller. Its gap on the k-mesh is then 2.55 eV. That gives a mean electronic permittivity of 6.19 and a static one of 23.3, with the lowest vibration at 88 cm⁻¹. That relaxation, and any run in PBEsol with phonons or Berry phases, count in this record's times, but not in its values.", "The remaining notes are on the crystal's structure and ground state.", "Learned potentials relaxed some other structures of this formula and put them higher, and DFT didn't calculate them, so one may still be lower."]}, "run_times": {"this_property": ["r²SCAN+U finite-difference Γ-point phonons with their ground state (20 atoms, 72 k-points, spin-polarised): 20 s on one H100 GPU.", "r²SCAN+U single point with Berry-phase polarisation, 14 runs (20 atoms, 120 k-points, spin-polarised): 44 s to 3.6 min each on 4 vCPUs, summing to 28 min.", "r²SCAN+U single point with Berry-phase polarisation, 4 runs (20 atoms, 120 k-points, spin-polarised): 4 to 5 s each on one H100 GPU, summing to 17 s.", "HSE06 single point (20 atoms, 24 k-points, spin-polarised): 38 s on 16 vCPUs (AMD EPYC).", "HSE06 DFPT permittivity and Born charges with their ground state (20 atoms, 24 k-points, further k-points of its own for the field's response, spin-polarised): 7.5 min on 32 vCPUs (AMD EPYC).", "PBEsol+U single point, 2 runs (20 atoms, spin-polarised): 15 s (54 k-points) and 43 s (160 k-points) on 4 vCPUs (Intel Xeon).", "PBEsol+U relaxation (20 atoms, 54 k-points, spin-polarised, 8 steps): 66 s on 4 vCPUs (Intel Xeon Platinum 8259CL).", "PBEsol+U single point with band energies, 3 runs (20 atoms, 160 k-points, spin-polarised): from 27 s (bands at 10 k-points) to 68 s (bands at 32 k-points) on 4 vCPUs, summing to 2.7 min.", "PBEsol+U DFPT Γ-point phonons, permittivity and Born charges with their ground state (20 atoms, 72 k-points, further k-points of its own for the field's response, spin-polarised): 2.9 min on 16 vCPUs (AMD EPYC).", "Together these used 7.1 vCPU-hours and 37 s of an H100."]}}